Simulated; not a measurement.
{"formula": "Hf2AlSi", "space_group": "Amm2", "property": "optical response and colour of a metal", "method": {"name": "r²SCAN", "program": "dft", "known_error": "In our tests on 21 metals, its reflectance near 633 nm missed the measured one by 4 percentage points in the median, but by 19 to 28 in copper, TiN and AuAl₂, and in an earlier test by 38 in VN."}, "notes": ["The spectrum is that of independent particles, without local fields or spin–orbit coupling. The free electrons' damping isn't calculated, but taken as 0.1 eV. The transitions between bands are smeared by 0.1 eV, and their lifetimes, which would smooth peaks and dips, are left out.", "A reflectance is a flat surface's at normal incidence, and the colour is that of its mirror reflection in daylight. They and ε are means over polarisations. The film is free-standing and has that mean ε, and the sunlight is AM1.5G. The sphere is far smaller than the wavelength, and a value for a range is a mean over photon energy.", "The lowest plasmon is taken as the first energy at which ε₁ rises through zero with an ε₂ under 2, or under 5 if that zero is sharp. The strongest peak of energy loss can lie far higher. Over 8 eV ε₁ often grazes zero, so the plasmon can be many eV wide, and another zero could have counted. Its energy hasn't been tested against measurement."], "structure": {"cell": {"a": 3.81, "b": 3.746, "c": 10.069}, "sites": [["Hf", "2a", 0, 0, 0], ["Hf", "2b", 0.5, 0, 0.2956], ["Al", "2a", 0, 0, 0.7249], ["Si", "2b", 0.5, 0, 0.5694]], "relaxed_in": "r²SCAN", "starting_structure": "a calculated one from the Materials Project"}, "values": {"unscreened_plasma_energy_of_free_electrons_eV": 4.24, "least_unscreened_plasma_energy_over_polarisations_eV": 3.68, "polarisation_of_plasmon_and_onset": "along a", "lowest_plasmon_eV": 17.81, "interband_onset_eV": null, "reflectance_percent": {"450 nm": 45, "550 nm": 47, "633 nm": 47, "650 nm": 48}, "permittivity_at_633_nm": {"ε1": 4.8, "ε2": 17}, "interband_ε2": {"0.5 eV": 27, "0.75 eV": 18, "1 eV": 17, "1.25 eV": 16, "1.5 eV": 20, "2 eV": 16, "3 eV": 14, "5 eV": 11}, "colour_CIELAB": {"L*": 74, "a*": -1, "b*": 1, "C*": 1}, "sunlight_absorbed_by_an_opaque_piece_percent": 49, "daylight_through_a_10_nm_film_percent": 26, "width_of_hyperbolic_range_eV": 0.0, "absorption_of_a_small_sphere_in_water_um2_per_um3": {"400 to 700 nm": 13, "700 to 1350 nm": 6.0}, "mean_interband_ε2_from_800_to_2500_nm": 19}, "ground_state": {"method": "r²SCAN", "program": "dft", "energy_above_hull_meV_per_atom": 51, "magnetic_order": "none"}, "notes_on_the_results": {"notes": ["The free electrons' plasma energy is 4.24 eV (4.9 along a, 4.1 along b and 3.7 along c). The plasmon is given for light polarised along a, where the crystal conducts best. That polarisation's ε₁ first rises through zero at 1.10 eV, but with an ε₂ of 13 that is too damped to count as a plasmon. The lowest zero that is sharp, or has little loss, is the plasmon at 17.81 eV.", "Up to 8 eV, the mean ε₂ of the transitions between bands has a local peak of 21 at 1.6 eV. For light polarised along a, the ε₂ of the transitions between bands is already over 1 at 0.3 eV, the lowest energy that is looked at, so no onset is given. A clear window, in which it stays under 1 just above the plasmon, is looked for only where the plasmon lies under 5 eV.", "At 633 nm, depending on the polarisation, it reflects 44% along a, 48% along b and 50% along c, a contrast of 7 points by the unrounded values.", "The absorption of a small sphere of it in water has no strong, clear peak between 0.5 and 5 eV, but rises to 40 μm² per μm³ by 5 eV. The sphere's plasmon needs ε₁ near −3.5 and a small ε₂.", "From 3.82 eV to 4.61 eV, ε₁ is negative for one polarisation and positive for another, and that is the widest of several such stretches. But to count as hyperbolic it has to be larger in size than ε₂ in both, and no such range is 0.05 eV wide. Within that stretch it comes nearest at 3.96 eV, where ε is −0.91 + 14i along a, 1.3 + 14i along b and 4.0 + 11i along c."]}, "run_times": {"this_property": ["r²SCAN single point with independent-particle optics (4 atoms, 864 k-points, 432-point k-mesh for the optics, 62 bands, k·p interpolation between the k-points): 51 s on 4 vCPUs (AMD EPYC)."]}}